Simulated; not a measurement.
{"formula": "TaSe2", "space_group": "P6_3/mmc", "property": "vacancy", "of": {"defect": "Se vacancy", "charge": 0}, "method": {"name": "r²SCAN+rVV10 supercell, relaxed in a fixed cell", "program": "dft", "known_error": "In 25 pure metals the vacancy's energy was 0.3 eV from the measured one on average and up to 1.1 eV off, and five vacancies other than O's in compounds with a gap were 0.2 to 1.1 eV too low; no alloy or metallic compound was checked, and of magnetic compounds only two oxides, whose O vacancies were 0.3 and 0.9 eV too high."}, "notes": ["Only the neutral defect was calculated, though in a crystal with a gap a charged one may cost less.", "The values leave out spin–orbit coupling.", "The remaining notes are on the crystal's structure and ground state.", "The ground state's band edges weren't searched for again with spin–orbit coupling, so its gap with that may be too wide. The ground state's two gaps alone don't show whether spin–orbit coupling has inverted the bands.", "The magnetic orders were compared without spin–orbit coupling, which is strong on Ta, and can change which is lowest.", "r²SCAN+rVV10 can choose the wrong magnetic order, or give one to a crystal that really has none."], "caution": "The crystal's structure or ground state is in some doubt; see the notes after the results.", "values": {"formation_energy_with_its_atom_put_in_its_element_eV": null, "element_as": null, "change_of_net_moment_muB": null}, "structure": {"cell": {"a": 3.45, "c": 13.072}, "sites": [["Ta", "2c", "1/3", "2/3", 0.25], ["Se", "4f", "1/3", "2/3", 0.6224]], "relaxed_in": "r²SCAN+rVV10", "starting_structure": "a calculated one from the Materials Project"}, "ground_state": {"method": "r²SCAN+rVV10", "program": "dft", "energy_above_hull_meV_per_atom": 0, "magnetic_order": "antiferromagnetic"}, "notes_on_the_results": {"notes": ["Its energy isn't settled. It changes the moments of atoms over 5.1 Å away by up to 0.5 μB, so the supercell has left the crystal's magnetic state. In a supercell of 72 atoms that repeats every 10.4 Å, the calculation gave 2.50 eV for the vacancy on Se, against trigonal Se (space group P3_121). That is after 0.03 eV was taken off, by an estimate, for electrons or holes that crowd the bands. The cell's net moment changed by 1.53 μB. A lone vacancy's energy in this crystal may be very different, so nothing here counts as a value. A learned potential (PET-OMat) gave DFT its first guess.", "The remaining notes are on the crystal's structure and ground state.", "In its magnetic order, a distortion shifts atoms by up to 0.02 Å, which is averaged out in the structure that is given.", "Calculated moments can open a gap as narrow as this crystal's in one that is really a metal, as r²SCAN's do in TaSe₂, though a real gap may also be wider."]}, "run_times": {"this_property": ["The learned potential PET-OMat, relaxations of a supercell with a vacancy (71 atoms, 2 defect positions): 70 s on 16 vCPUs (AMD EPYC).", "r²SCAN+rVV10 relaxation in a fixed cell, 5 runs (8 k-points, spin-polarised): from 2.0 min (72 atoms, 5 steps) to 6.6 min (71 atoms, 10 steps) on 16 vCPUs (AMD EPYC), summing to 21 min.", "r²SCAN+rVV10 single point, 14 runs (spin-polarised): from 7 s (24 atoms, 24 k-points) to 8.6 min (71 atoms, 36 k-points) on 16 vCPUs (AMD EPYC), summing to 35 min.", "Together these used 15 vCPU-hours.", "Its runs, timed or not, include those on the perfect crystal, but not any shared ones behind its element's energy."]}}